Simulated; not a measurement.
{"formula": "ScCrN2", "space_group": "R-3m", "property": "effective masses", "method": {"name": "r²SCAN without spin–orbit coupling or phonons, as the bare bands' conductivity masses, averaged over each edge's carriers at 300 K", "program": "The DFT code and BoltzTraP2 26.3.1", "known_error": "We have no test on magnets, whose masses depend strongly on the functional."}, "notes": ["A carrier's mass is the harmonic mean over directions.", "The distance to the next band is the least at one k-point, among the states within 0.1 eV of the edge.", "The masses are averaged over magnetic domains.", "The moments are held in their order, which a real crystal may have lost at 300 K. Another order, even of nearly the same energy, can halve or double a heavy mass.", "The magnetic cell is 4 times as large as the crystal's primitive cell. That folds the bands, so the next band can be the same one, brought from another wavevector.", "The remaining notes are on the crystal's structure and ground state.", "r²SCAN can choose the wrong magnetic order, or give one to a crystal that really has none."], "caution": "Some of these results are doubtful; see the notes after them.", "structure": {"cell": {"a": 3.064, "c": 14.709}, "sites": [["Sc", "3a", 0, 0, 0], ["Cr", "3b", 0, 0, 0.5], ["N", "6c", 0, 0, 0.2449]], "relaxed_in": "r²SCAN", "starting_structure": "a calculated one from the Alexandria database"}, "values": {"electron_mass_mₑ": 2.2, "electron_masses_by_direction_mₑ": {"in the ab plane": 2.5, "along c": 1.8}, "electron_density_of_states_mass_mₑ": 4.5, "effective_density_of_conduction_states_at_300_K_per_cm3": 2.4e+20, "distance_to_the_next_conduction_band_of_its_spin_eV": 0.0, "hole_mass_mₑ": 1.2, "hole_masses_by_direction_mₑ": {"in the ab plane": 1.1, "along c": 1.2}, "hole_density_of_states_mass_mₑ": 1.3, "effective_density_of_valence_states_at_300_K_per_cm3": 3.9e+19, "distance_to_the_next_valence_band_of_its_spin_eV": 0.26}, "ground_state": {"method": "r²SCAN", "program": "dft", "energy_above_hull_meV_per_atom": 0, "magnetic_order": "antiferromagnetic"}, "notes_on_the_results": {"notes": ["The gap of these bands, 1.38 eV, is well under HSE06's, 2.47, but HSE06 can overstate the gaps of such compounds, so either may be the nearer.", "The remaining notes are on the crystal's structure and ground state.", "A non-collinear magnetic order, of which none was calculated, is likely to be lower.", "In its magnetic order, a distortion shifts atoms by up to 0.04 Å, which is averaged out in the structure that is given.", "Without a U, the gap in r²SCAN of a compound with moments on an open d shell can be several times too narrow."]}, "run_times": {"this_property": ["r²SCAN single point with band energies, 6 runs (16 atoms, 400 k-points, spin-polarised): from 12 s (bands at 1 k-point) to 31 s (bands at 320 k-points) on 16 vCPUs (AMD EPYC), summing to 2.2 min.", "BoltzTraP2, band interpolation and Boltzmann transport (16 atoms, 12 bands, 619 irreducible k-points): 12 s on 4 vCPUs (AMD EPYC).", "Together these used 35 vCPU-minutes."]}}